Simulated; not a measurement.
{"material": "A monolayer of CuAlP₂Se₆, of CuInP₂S₆'s type", "series": ["Monolayers of CuInP₂S₆'s type, with X, Al and Se: the element X changes", "Monolayers of CuInP₂S₆'s type, with Cu, X and Se: the element X changes", "Monolayers of CuInP₂S₆'s type, with Cu, Al and X: the element X changes"], "method": "Plane-wave PAW DFT in VASP, with static nuclei and a dipole correction, for a free-standing layer. It's relaxed in r²SCAN+rVV10 at 600 eV and 6×6 k-points, and everything is relaxed again in each of r²SCAN, PBEsol and LDA. The polar form's lattice is relaxed. HSE06 gives single points on the r²SCAN+rVV10 structures, at 600 eV and 6×6 k-points. Levels are generalised Kohn–Sham ones, on the mesh and the lines of symmetry, or for HSE06 on its mesh and at the main method's edges and valleys. Spin–orbit coupling is left out unless it's named, and starts with spin were tried in r²SCAN+rVV10. The layer's type of structure is assumed, and it may never have been made in that form. The polar form is tested by shaking it and relaxing it again without symmetry, in one cell. A reversal is the same in every cell, on the polar form's lattice. Its path is a climbing-image elastic band without symmetry, by way of the lowest of several forms that lie midway between the polarities. Any other of those that lies under that band's top gets a band too, and the lowest top, to within 1%, is the barrier. It's tested for a lower way beside it, by its curvatures or, if it's a midway form, by a shake. HSE06's barrier is only the highest of its energies at the summits and wells of r²SCAN+rVV10's path, and not its own saddle's. Real layers switch by nuclei and moving walls, so the barrier gives no coercive field or Curie temperature. The FFT grids are set by hand, so that compared runs share them, and VASP warns wherever one is under its accurate size.", "definitions": "The cell is hexagonal, with 10 atoms. The polar shift is the height of the mobile ion (Cu or Ag) over the middle of the chalcogens' two planes. The potential's step is the electrostatic potential in the vacuum above less that below, and so is positive where the dipole points up. An electron's vacuum level is that much higher below than above. The polarisation is the dipole per area, which is ε₀ times the step. The barrier is the top of the path over the polar form, with that form's lattice held.", "known_errors": ["Against measurements, r²SCAN+rVV10's mean absolute error, as a share of their mean, is 0.4% for lattice constants (16 values; 8% in changes between like cases, with 15 of 16 the right way; mark met); 21% for polar displacements in the types of NbOI₂ and CuInP₂S₆ (8 values, mostly too low; 33% in changes between like cases, with 5 of 5 the right way; mark missed); 5% for the metals' pairing in NbOI₂'s type (3 values, mostly too high; 16% in changes between like cases, with 3 of 3 the right way; mark met); and it's right on whether one cell is polar, antipolar or centred for 17 of 17 compounds (mark met). The marks are our own, and were set beforehand. Nearly all those measurements are of bulk crystals, and some at room temperature. They don't include the lattices of SnS, SnSe, GeS or GeSe, on which the methods differ far more.", "Polarisations and barriers weren't checked against measurements. In an early sample of these monolayers, r²SCAN+rVV10's barriers differ from the RPA's by 4.6% (4 cases, mostly above, and 8% at worst). A barrier depends steeply on the lattice. Repeats with other shakes and four times the search found no lower form, and moved the relaxed barriers by up to 0.2 meV a cell in SnS, GeSe and In₂Se₃, and 2.5 meV (0.9%) in CuInP₂S₆.", "In an early sample, Quantum ESPRESSO differs from VASP by 0.1% (2 cases, mostly below, and 0.8% at worst) in the polarisation, and 3.0% (2 cases, and 47% at worst) in the barrier. Each such percentage is the sum of the differences' sizes over the sum of the values'. A later case can differ by more than the sample's worst.", "Band edges and gaps weren't checked against measurements. These methods' gaps, HSE06's included, are usually under a free layer's quasiparticle gap."], "verdict": {"r²SCAN+rVV10": "The polar form is a local minimum.", "r²SCAN": "The polar form is a local minimum.", "PBEsol": "The polar form is a local minimum.", "LDA": "The polar form is a local minimum.", "methods_agree_on_whether_it_has_a_stable_polar_form": "yes", "lower_forms": "Another form, listed below or met on the path of reversal, lies under it by at least 76 meV a cell in r²SCAN+rVV10, 82 meV a cell in r²SCAN, 78 meV a cell in PBEsol and 77 meV a cell in LDA."}, "form_relaxed_from_a_polar_start": {"r²SCAN+rVV10": {"lattice_A": [6.293], "thickness_A": 3.38, "polar_shift_A": 1.172}, "r²SCAN": {"lattice_A": [6.321], "thickness_A": 3.39, "polar_shift_A": 1.237}, "PBEsol": {"lattice_A": [6.253], "thickness_A": 3.37, "polar_shift_A": 1.08}, "LDA": {"lattice_A": [6.194], "thickness_A": 3.34, "polar_shift_A": 1.062}, "r²SCAN+rVV10_bonds_A": ["Al: 3 Se at 2.52, 3 Se at 2.66", "Cu: 3 Se at 2.34"], "polarisation_pC_per_m": {"r²SCAN+rVV10": 4.56, "r²SCAN": 4.75, "PBEsol": 4.08, "LDA": 3.99, "HSE06": 4.65}, "potential's_step_V": {"r²SCAN+rVV10": 0.515, "r²SCAN": 0.537, "PBEsol": 0.461, "LDA": 0.451, "HSE06": 0.525}, "gap_eV": {"r²SCAN+rVV10": 1.777, "r²SCAN": 1.736, "PBEsol": 1.395, "PBEsol with spin–orbit coupling": 1.353, "LDA": 1.451, "HSE06": 2.405}, "valence_and_conduction_edges_against_the_vacuum_above_eV": {"r²SCAN+rVV10": [-5.537, -3.76], "r²SCAN": [-5.555, -3.819], "PBEsol": [-5.299, -3.904], "PBEsol with spin–orbit coupling": [-5.253, -3.9], "LDA": [-5.466, -4.015], "HSE06": [-5.934, -3.529]}, "their_places": {"r²SCAN+rVV10": ["K", "Γ"], "PBEsol with spin–orbit coupling": ["Γ", "Γ"], "HSE06": ["K", "Γ"]}}, "other_forms'_energies_on_that_lattice_meV_per_cell": {"with no polar shift": {"r²SCAN+rVV10": 60.16, "r²SCAN": 113.18, "PBEsol": 0.73, "LDA": -21.69, "HSE06": 40.34}, "with the mobile ion in the middle plane, moved towards the other metal": {"r²SCAN+rVV10": 59.07, "r²SCAN": 103.41, "PBEsol": 5.21, "LDA": "relaxes to no shift"}, "with the mobile ion in the middle plane, moved towards the phosphorus": {"r²SCAN+rVV10": 55.9, "r²SCAN": 102.32, "PBEsol": 0.64, "LDA": "relaxes to no shift"}, "antipolar, with alternate rows of cells reversed": {"r²SCAN+rVV10": -76.4, "r²SCAN": -81.6, "PBEsol": -78.5, "LDA": -76.9}}, "other_forms'_energies_on_their_own_lattices_meV_per_cell": {"with no polar shift": {"r²SCAN+rVV10": 35.15, "r²SCAN": 86.44, "PBEsol": -22.95, "LDA": -42.58}}, "reversal_with_the_lattice_held": {"barrier_meV_per_cell": {"r²SCAN+rVV10": 55.9, "r²SCAN": 102.32, "PBEsol": 6.68, "LDA": 1.43, "HSE06": 44.61}, "deeper_well": "In LDA this path passes through a deeper well, out of which the climb is greater than the barrier.", "methods_agree_that_the_top_is_above_the_polar_form": "yes", "route": {"r²SCAN+rVV10": "By the form with the mobile ion in the middle plane, moved towards the phosphorus, which is its top to within 0.5 meV.", "r²SCAN": "By the form with the mobile ion in the middle plane, moved towards the phosphorus, which is its top to within 0.5 meV.", "PBEsol": "By the form with no polar shift, with a top on each side of that. A band started by way of the form with the mobile ion in the middle plane, moved towards the other metal, or of any lower one that a shake of it led to, has its top at 6.8 meV.", "LDA": "By the form with no polar shift, with a top on each side of that."}, "r²SCAN+rVV10_path": {"note": "The second half is the first one's image.", "distance_over_all_atoms_A": [0.0, 0.25, 0.5, 0.76, 1.01, 1.27], "energy_meV_per_cell": [0.0, 9.5, 27.8, 45.7, 55.4, 55.9], "polar_shift_A": [1.17, 0.93, 0.69, 0.45, 0.22, 0.0], "potential's_step_V": [0.52, 0.45, 0.36, 0.24, 0.12, 0.0], "bonds_at_the_top_A": ["Cu: 2 Se at 2.52, 2 Se at 2.68, 2 Se at 2.94", "Al: 4 Se at 2.58, 2 Se at 2.60"], "largest_force_left_at_the_top_eV_per_A": 0.003}}, "other_forms_in_larger_cells": {"search": "The learned potential PET-MAD relaxed 96 shaken starts in cells of 1×1, 2×1 and 1×2, on the polar form's lattice. r²SCAN+rVV10 then roughly relaxed its lowest other forms, which can lead back to one that is listed above.", "r²SCAN+rVV10": [{"cell": "1×2", "energy_over_the_polar_form_meV_per_cell": 3.0, "space_group_within_0.1_A": "P2_1", "size_of_its_step_V": 0.0, "thickness_A": 3.78}, {"cell": "1×2", "energy_over_the_polar_form_meV_per_cell": -76.0, "space_group_within_0.1_A": "P2_1", "size_of_its_step_V": 0.0, "thickness_A": 3.62}]}, "r²SCAN+rVV10_structure_relaxed_from_a_polar_start": {"cell_A": [[5.4502, -3.1467, 0.0], [5.4502, 3.1467, 0.0], [0.0, 0.0, 18.0]], "fractional_positions": {"Cu": "0.3333 0.3333 0.5653", "Al": "0.6667 0.6667 0.4906", "P": "0.0000 0.0000 0.5590; 0.0000 0.0000 0.4364", "Se": "0.9595 0.3568 0.5940; 0.6711 0.3452 0.4065; 0.6837 0.9595 0.5940; 0.9837 0.6711 0.4065; 0.3568 0.6837 0.5940; 0.3452 0.9837 0.4065"}}, "run_times": ["r²SCAN+rVV10 relaxation in VASP, 7 runs (10 atoms): 383 to 1,867 s each on 16 vCPUs (AMD EPYC, Intel Xeon).", "r²SCAN+rVV10 single point and bands in VASP (10 atoms): 207 s on 32 vCPUs (Intel Xeon).", "r²SCAN+rVV10 relaxation in VASP, 7 runs (10 to 20 atoms): 337 to 1,825 s each on 32 vCPUs (AMD EPYC, Intel Xeon).", "r²SCAN+rVV10 elastic band in VASP, 2 runs (10 atoms): 335 to 1,901 s each on 32 vCPUs (AMD EPYC, Intel Xeon).", "r²SCAN relaxation in VASP, 5 runs (10 atoms): 511 to 1,717 s each on 16 vCPUs (AMD EPYC, Intel Xeon).", "r²SCAN single point and bands in VASP (10 atoms): 168 s on 32 vCPUs (Intel Xeon).", "r²SCAN relaxation in VASP, 4 runs (10 to 20 atoms): 470 to 1,585 s each on 32 vCPUs (AMD EPYC, Intel Xeon).", "r²SCAN elastic band in VASP, 2 runs (10 atoms): 697 to 2,066 s each on 32 vCPUs (AMD EPYC).", "PBEsol relaxation in VASP, 3 runs (10 atoms): 283 to 1,210 s each on 8 vCPUs (AMD EPYC, Intel Xeon).", "PBEsol single point and bands in VASP (10 atoms): 161 s on 16 vCPUs (AMD EPYC).", "PBEsol single point and bands with spin–orbit coupling in VASP (10 atoms): 541 s on 32 vCPUs (AMD EPYC).", "PBEsol relaxation in VASP, 6 runs (10 atoms): 522 to 941 s each on 16 vCPUs (AMD EPYC).", "PBEsol elastic band in VASP, 3 runs (10 atoms): 969 to 2,320 s each on 32 vCPUs (AMD EPYC).", "PBEsol relaxation in VASP, 2 runs (20 atoms): 149 to 1,048 s each on 32 vCPUs (AMD EPYC, Intel Xeon).", "LDA relaxation in VASP, 3 runs (10 atoms): 268 to 976 s each on 8 vCPUs (AMD EPYC, Intel Xeon).", "LDA single point and bands in VASP (10 atoms): 158 s on 16 vCPUs (AMD EPYC).", "LDA relaxation in VASP, 6 runs (10 atoms): 445 to 1,180 s each on 16 vCPUs (AMD EPYC, Intel Xeon).", "LDA elastic band in VASP (10 atoms): 2,290 s on 32 vCPUs (AMD EPYC).", "LDA relaxation in VASP, 2 runs (20 atoms): 99 to 1,728 s each on 32 vCPUs (AMD EPYC, Intel Xeon).", "HSE06 single point in VASP, 3 runs (10 atoms): 1,795 to 4,877 s each on 32 vCPUs (AMD EPYC, Intel Xeon).", "r²SCAN+rVV10 single points with spin in VASP, 2 runs (10 atoms): 401 to 557 s each on 16 vCPUs (AMD EPYC, Intel Xeon).", "a search for other forms with the learned potential PET-MAD (20 atoms): 156 s on 16 vCPUs (AMD EPYC).", "r²SCAN+rVV10 single points in VASP (20 atoms): 342 s on 32 vCPUs (AMD EPYC)."]}